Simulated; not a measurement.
{"formula": "SrCr2(SeO3)4", "space_group": "P2/m", "property": "Bader charges", "method": {"name": "r²SCAN+U (U = 1 eV on Cr), with Bader's analysis of the density", "program": "our DFT code", "known_error": "In our tests on over 100 crystals, our DFT code's and VASP's mean charges of an element differed by 0.01 e in the median, and by about 0.3 e at most, in perchlorates, where our DFT code's match a calculation with all the electrons."}, "notes": ["A Bader charge is not an oxidation state: in a salt it's usually smaller, and in an alloy it also counts how the atoms share the space.", "Our own script averages the atoms' charges, and gives any maximum of the density on a bond between two like atoms of a non-metal or metalloid to those atoms.", "The remaining notes are on the crystal's structure and ground state.", "In our tests on oxides, the gap in r²SCAN with a U missed measured ones by 0.5 eV on average, and was about as often too wide as too narrow.", "r²SCAN+U can choose the wrong magnetic order, or give one to a crystal that really has none."], "caution": "The crystal's structure or ground state is in some doubt; see the notes after the results.", "values": {"mean_charges_e": {"Sr": 1.72, "Cr": 1.93, "Se": 2.09, "O": -1.16}, "mean_basin_volumes_Å3": {"Sr": 17.4, "Cr": 7.7, "Se": 14.6, "O": 14.5}}, "structure": {"cell": {"a": 7.035, "b": 5.348, "c": 7.095, "beta": 91.46}, "sites": [["Sr", "1a", 0, 0, 0], ["Cr", "1c", 0, 0, 0.5], ["Cr", "1e", 0.5, 0.5, 0], ["Se", "2m", 0.4139, 0, 0.7778], ["Se", "2n", 0.2095, 0.5, 0.3951], ["O", "2m", 0.2705, 0, 0.5836], ["O", "2n", 0.4002, 0.5, 0.2577], ["O", "4o", 0.0726, 0.2555, 0.3087], ["O", "4o", 0.3184, 0.236, 0.912]], "relaxed_in": "r²SCAN+U (U = 1 eV on Cr)", "starting_structure": "a guess, made by putting other elements into another crystal's structure, and relaxing or resizing it with learned potentials"}, "ground_state": {"method": "r²SCAN+U", "program": "our DFT code", "energy_above_hull_meV_per_atom": 0, "magnetic_order": "antiferromagnetic"}, "notes_on_the_results": {"notes": ["The remaining notes are on the crystal's structure and ground state.", "In rougher runs, whose k-points may differ, another magnetic order lies only 1.8 meV per Cr above the one that is given, and has a gap in r²SCAN+U that is about 0.4 eV narrower."]}, "run_times": {"this_property": ["Our DFT code, r²SCAN+U single point with Bader charges (38 atoms, 96 k-points, spin-polarised): 94 s on 16 vCPUs (AMD EPYC)."]}}